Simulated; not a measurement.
{"formula": "Cu2MnF8", "space_group": "Fmm2", "property": "orbital make-up of the electronic states", "method": {"name": "r²SCAN+U (U = 3 eV on Cu and 1.7 eV on Mn), with Löwdin's projections of the states", "program": "our DFT code", "known_error": "In our tests on eleven compounds of Cr to Ni, VASP's U, which acts on other orbitals than our DFT code's, gave the d states 1 to 9 points more of the valence edge, in one made the lowest empty state another band's, and moved the d states' centre up by up to 0.4 eV and the anion's p down by up to 0.6 in the five where those were compared, while another choice of orbitals often changes a share by 10 to 60% of itself."}, "notes": ["Our DFT code projects the states on free atoms' orbitals, made orthogonal by Löwdin's method, and our own script averages over energy, so counts and shares are approximate.", "A shell's centre is the mean energy of the middle 80% of its filled states, over all its element's atoms, and its marks are the means around their 10% and 90% points. Its count includes its share of the bonds, so a formally empty shell has one too.", "What a shell has below the lowest energy that is counted, as in the 2s bands of N, O and F, is left out, so its count can be short.", "Energies are from the valence-band top, and states are counted down to −12 eV. A shell may have gaps between its marks, so its centre is a mean and needn't be a level. Weight in a distant band can pull a mark far out, and the centre too.", "The U lowers the filled states of the shell that it acts on and raises the empty ones, so these figures depend on its size.", "The shares of the highest filled and the lowest empty state are means over any states that are degenerate with them. Those within 0.3 eV can differ, since a flatter band nearby can outweigh that state.", "The rest of the states lies in shells that aren't named, such as most elements' outer s, or in no orbital, as between the atoms. Most metals' empty p shells aren't projected on, so their neighbours' counts and shares take in part of that weight.", "The remaining notes are on the crystal's structure and ground state.", "In our tests on five chlorides and bromides, the gap in r²SCAN with a U was up to 1.5 eV too narrow. We have tested no fluoride, whose gap may be several eV too narrow.", "r²SCAN+U can choose the wrong magnetic order, or give one to a crystal that really has none.", "Where Cu is beyond divalent, the gap and the moments can be false: r²SCAN with a U gave both to LaCuO₃, whose films are paramagnetic metals (Wang et al., arXiv:2504.07369, 2025).", "With a U, an order of the d orbitals can distort a crystal far more than it really does."], "caution": "The crystal's structure or ground state is in some doubt; see the notes after the results.", "values": {"filled_shells": {"Cu 3d": {"electrons_per_atom": 9.1, "centre_eV": -2.94, "lower_mark_eV": -5.2, "upper_mark_eV": -0.9}, "Mn 3d": {"electrons_per_atom": 4.6, "centre_eV": -4.38, "lower_mark_eV": -6.0, "upper_mark_eV": -1.3}, "F 2p": {"electrons_per_atom": 5.6, "centre_eV": -2.94, "lower_mark_eV": -5.5, "upper_mark_eV": -0.8}}, "shares_within_0.3_eV_of_the_valence_band_top_percent": {"F 2p": 53, "Cu 3d": 43, "Mn 3d": 2, "the rest": 3}, "shares_within_0.3_eV_of_the_conduction_band_bottom_percent": {"Mn 3d": 47, "F 2p": 27, "Cu 3d": 21, "the rest": 5}, "shares_of_the_highest_filled_state_percent": {"F 2p": 49, "Cu 3d": 49, "Mn 3d": 1, "the rest": 2}, "shares_of_the_lowest_empty_state_percent": {"Mn 3d": 44, "Cu 3d": 28, "F 2p": 21, "the rest": 6}}, "structure": {"cell": {"a": 6.288, "b": 6.61, "c": 11.518}, "sites": [["Cu", "4a", 0, 0, 0], ["Cu", "4a", 0, 0, 0.3558], ["Mn", "4a", 0, 0, 0.6399], ["F", "8c", 0, 0.2269, 0.8801], ["F", "8c", 0, 0.2283, 0.1302], ["F", "8d", 0.198, 0, 0.5134], ["F", "8d", 0.2152, 0, 0.7386]], "relaxed_in": "r²SCAN+U (U = 3 eV on Cu and 1.7 eV on Mn)", "starting_structure": "a calculated one from the Open Quantum Materials Database"}, "ground_state": {"method": "r²SCAN+U", "program": "our DFT code", "energy_above_hull_meV_per_atom": 99, "magnetic_order": "antiferromagnetic", "kind_of_order_is_decided_in_this_method": false}, "notes_on_the_results": {"notes": ["The remaining notes are on the crystal's structure and ground state.", "The crystal's relaxation began in space group I-4 with 11 atoms in the primitive cell, and didn't keep that symmetry.", "The magnetic order is undecided, since the states that were compared may fill their orbitals differently.", "Against the structure on which the magnetic orders were first compared, the lowest one's relaxation strains the crystal by up to 2.6% and shifts atoms by up to 0.50 Å.", "The electrons with a U may settle in several states, and this is the lowest that a search found in this cell."]}, "run_times": {"this_property": ["Our DFT code, r²SCAN+U single point with density of states (22 atoms, 100 k-points, 900-point k-mesh for the density of states, spin-polarised): 2.0 min on 16 vCPUs (AMD EPYC)."]}}